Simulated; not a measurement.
{"formula": "Ca2SnS", "space_group": "R-3m", "property": "plasma frequency and Fermi velocity", "method": {"name": "r²SCAN+rVV10", "program": "The DFT code and BoltzTraP2 26.3.1", "known_error": "In our tests on 28 metals, its plasma frequencies missed the measured ones by 13% in the median and were mostly too high, most of all in the magnets Fe and FeSn, at 1.7 and 2.6 times the measured."}, "notes": ["BoltzTraP2 interpolated the bands from 1572 irreducible k-points. The sums over the Fermi surface are at 300 K, without spin–orbit coupling. The plasma frequency is Drude's, unscreened. All electrons are taken to have one mean free path λ, which isn't calculated. Correlations that make electrons heavier are left out."], "values": {"plasma_frequency_eV": 4.26, "rms_fermi_velocity_1e5_m_per_s": 10.4, "resistivity_times_mean_free_path_1e-16_ohm_m2": 28.3, "lowest_plasma_frequency_eV": 0.3, "highest_plasma_frequency_eV": 5.22, "resistivity_times_mean_free_path_along_best_axis_1e-16_ohm_m2": 18.9, "resistivity_times_mean_free_path_along_worst_axis_1e-16_ohm_m2": null}, "structure": {"cell": {"a": 3.904, "c": 24.32}, "sites": [["Ca", "6c", 0, 0, 0.235], ["Sn", "3a", 0, 0, 0], ["S", "3b", 0, 0, 0.5]], "relaxed_in": "r²SCAN+rVV10", "starting_structure": "a calculated one from the Alexandria database"}, "ground_state": {"method": "r²SCAN+rVV10", "program": "dft", "energy_above_hull_meV_per_atom": 127, "magnetic_order": "none"}, "notes_on_the_results": {"notes": ["The plasma frequency is 5.22 eV in the ab plane and 0.30 along c, with a root mean square of 4.26. On their own k-mesh, these sums have 0.17 states per eV and atom at the Fermi level.", "The resistivity times λ is 18.9 × 10⁻¹⁶ Ω m² in the ab plane and 5700 along c, with a harmonic mean of 28.3. A product of over 999 isn't given as a value, since it is only rough, and the k-mesh's noise can make it far too low."]}, "run_times": {"this_property": ["r²SCAN+rVV10 single point with band energies, 5 runs (4 atoms, 400 k-points): from 8 s to 19 s (both of those: bands at 320 k-points) on 4 vCPUs (AMD EPYC), summing to 73 s.", "r²SCAN+rVV10 single point with band energies, 2 runs (4 atoms, 400 k-points): 7 s (bands at 540 k-points) and 13 s (bands at 1,572 k-points) on 16 vCPUs.", "BoltzTraP2, band interpolation and Boltzmann transport, 4 runs (4 atoms, 2 bands): from 7 s (264 irreducible k-points) to 13 s (1,572 irreducible k-points) on 4 vCPUs (Intel Xeon), summing to 36 s.", "Together these used 13 vCPU-minutes."]}}